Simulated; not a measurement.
{"formula": "Ca2NbO3N", "space_group": "Cmc2_1", "property": "Seebeck coefficient against doping and temperature", "of": {"carriers": "electrons"}, "method": {"name": "Boltzmann equation at a constant relaxation time, on HSE06's bands with spin–orbit coupling, as our own script fitted them to its levels and r²SCAN's", "program": "The DFT code and BoltzTraP2 26.3.1", "known_error": "In our only tests with gaps over 1 eV in r²SCAN, on three oxides and TiCoSb, whose gaps reach 2.2 eV, it fell short of all 14 measured coefficients, typically by a third."}, "notes": ["BoltzTraP2 interpolated the bands from 324 k-points that symmetry leaves distinct, and misses further points near the edges by about 2 meV.", "Each mass is that of one parabolic band with as many electrons and the same conductivity or Seebeck coefficient.", "While one sign of carrier conducts, the coefficient depends on how the relaxation time changes with energy, and not on its length. The second set of values has scattering in proportion to the density of states, which in doped crystals missed measurements by more, nearly always falling short, and sometimes had the wrong sign.", "The highest power factor is sought among the dopings of 10¹⁷ to 10²¹ per cm³ that give the coefficient the carriers' own sign, and leave the Fermi level within 0.5 eV of the gap.", "Doping only moves the Fermi level in the static crystal's bands, which is crude at 10²¹ per cm³. Phonon drag and polarons are left out, and whether the crystal can be so doped or so heated isn't calculated.", "The remaining notes are on the crystal's structure and ground state.", "In a wide-gap oxide of Ti, V, Nb, Ta, Mo or W, the gap in r²SCAN is typically 0 to 15% below the measured edge of absorption, by our tests."], "caution": "Some of these results are doubtful; see the notes after them.", "values": {"net_doping_per_cm3": [1e+18, 1e+19, 1e+20, 1e+21], "seebeck_coefficient_microvolt_per_K": {"300 K": [-523, -330, -169, -44], "600 K": [-644, -447, -257, -89], "900 K": [-701, -503, -308, -128]}, "seebeck_coefficient_with_scattering_by_density_of_states_microvolt_per_K": {"300 K": [-438, -244, -86, -2], "600 K": [-555, -359, -177, -30], "900 K": [-622, -424, -232, -59]}, "seebeck_coefficient_by_axis_microvolt_per_K": {"a": {"300 K": [-496, -301, -130, -66], "600 K": [-610, -412, -227, -112], "900 K": [-691, -494, -302, -149]}, "b": {"300 K": [-509, -315, -151, -34], "600 K": [-624, -426, -238, -84], "900 K": [-688, -490, -295, -125]}, "c": {"300 K": [-532, -338, -178, -46], "600 K": [-653, -455, -264, -90], "900 K": [-706, -508, -311, -128]}}, "conductivity_over_relaxation_time_1e18_per_ohm_m_s": {"300 K": [0.038, 0.38, 3.6, 32], "600 K": [0.034, 0.34, 3.3, 27], "900 K": [0.028, 0.28, 2.7, 22]}, "conductivity_over_relaxation_time_by_axis_1e18_per_ohm_m_s": {"a": {"300 K": [0.0061, 0.06, 0.5, 2.3], "600 K": [0.004, 0.04, 0.36, 2.4], "900 K": [0.003, 0.029, 0.28, 2.2]}, "b": {"300 K": [0.031, 0.31, 2.7, 18], "600 K": [0.024, 0.23, 2.2, 15], "900 K": [0.018, 0.18, 1.7, 13]}, "c": {"300 K": [0.076, 0.76, 7.5, 76], "600 K": [0.073, 0.73, 7.3, 63], "900 K": [0.062, 0.62, 6.1, 50]}}, "fermi_level_above_the_conduction_band_bottom_eV": {"300 K": [-0.09, -0.02, 0.06, 0.22], "600 K": [-0.24, -0.12, 0.01, 0.19], "900 K": [-0.43, -0.25, -0.07, 0.15]}, "conductivity_mass_in_electron_masses": {"300 K": [0.75, 0.75, 0.79, 0.88], "600 K": [0.84, 0.84, 0.86, 1.0], "900 K": [1.0, 1.0, 1.0, 1.3]}, "seebeck_mass_in_electron_masses": {"300 K": [1.3, 1.3, 1.6, 1.5], "600 K": [1.6, 1.6, 1.7, 1.6], "900 K": [1.7, 1.7, 1.7, 1.6]}, "highest_power_factor_over_relaxation_time_1e10_W_per_m_K2_s": {"300 K": 13, "600 K": 29, "900 K": 39}, "doping_at_that_power_factor_per_cm3": {"300 K": 3e+20, "600 K": 4e+20, "900 K": 5e+20}, "seebeck_coefficient_at_that_power_factor_microvolt_per_K": {"300 K": -109, "600 K": -156, "900 K": -175}, "gap_of_these_bands_eV": 4.32}, "structure": {"cell": {"a": 11.104, "b": 6.1, "c": 5.836}, "sites": [["Ca", "8b", 0.148, 0.155, 0], ["Nb", "4a", 0, 0.3088, 0.4592], ["O", "4a", 0, 0.08, 0.7026], ["O", "8b", 0.1695, 0.2167, 0.398], ["N", "4a", 0, 0.4299, 0.1207]], "relaxed_in": "r²SCAN", "starting_structure": "a guess, made by putting other elements into another crystal's structure, and relaxing or resizing it with learned potentials"}, "ground_state": {"method": "r²SCAN", "program": "dft", "energy_above_hull_meV_per_atom": 2, "magnetic_order": "none"}, "notes_on_the_results": {"notes": ["The bands are r²SCAN's, corrected by a fit to HSE06's own levels at 50 k-points. Near the edges the fit misses a point that is left out of it by about 7 meV, on average.", "The bands have a gap of 4.32 eV, against a gap of 3.49 eV in r²SCAN with spin–orbit coupling.", "Within 0.3 eV of their bottom, the conduction bands have minima at a point near k = (0.99, 0.35, 0) (2 valleys, in one spin–orbit branch), at a point near k = (0.03, 0.64, 0) (2 valleys, in one spin–orbit branch, 0.08 eV higher) and at the zone-boundary point k = (1, 0, 0) (one valley, in one spin–orbit branch, 0.22 eV higher). Here k is in the reciprocal axes of the conventional cell. Near the conduction band's bottom the fit misses one of HSE06's own levels by 44 meV, so a valley there may be only the fit's, and the electrons' masses and coefficients may be well off. Valleys with a barrier of under 15 meV between them count as one. Where the coupling parts the spins, a valley that is named for a point may lie beside it.", "The values without an axis are for grains of all orientations side by side. It can conduct under 5% as well along a as it does at best, so the coefficient there is of little use."]}, "run_times": {"this_property": ["r²SCAN+SOC single point with band energies, 6 runs (14 atoms, 48 k-points): from 10 s (bands at 8 k-points) to 76 s (bands at 114 k-points) on 16 vCPUs, summing to 3.1 min.", "Gaussian-process model of a hybrid's correction to the bands, 4 runs: 2 to 5 s each on 4 vCPUs (AMD EPYC), summing to 13 s.", "HSE06+SOC single point with band energies, 3 runs (14 atoms, 3×3×3 k-mesh, light settings): from 76 s (bands at 12 k-points) to 94 s (bands at 18 k-points) on 16 vCPUs (AMD EPYC), summing to 4.3 min.", "BoltzTraP2, band interpolation and Boltzmann transport (14 atoms, 26 bands, 324 irreducible k-points): 11 s on 4 vCPUs (AMD EPYC).", "BoltzTraP2, band interpolation and search for valleys (14 atoms, 26 bands, 324 irreducible k-points): 3 s on 4 vCPUs (AMD EPYC).", "Together these used 2.0 vCPU-hours."]}}